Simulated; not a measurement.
{"formula": "Rb2SiAs2", "space_group": "Ibam", "property": "effective masses", "method": {"name": "r²SCAN+rVV10 without spin–orbit coupling or phonons, as the bare bands' conductivity masses, averaged over each edge's carriers at 300 K", "program": "The DFT code and BoltzTraP2 26.3.1", "known_error": "In our tests against HSE06 with spin–orbit coupling, r²SCAN's mean masses were 8% off for the electrons of 12 semiconductors and 13% off for the holes of nine, which were mostly too light."}, "notes": ["A carrier's mass is the harmonic mean over directions.", "The distance to the next band is the least at one k-point, among the states within 0.1 eV of the edge.", "Coordinates of k are in the reciprocal axes of the conventional cell.", "The remaining notes are on the crystal's structure and ground state.", "The gap in r²SCAN+rVV10 is typically 20 to 30% too narrow, by our tests."], "values": {"electron_mass_mₑ": 0.75, "electron_masses_by_direction_mₑ": {"along c": 0.41, "along a": 0.84, "along b": 2.5}, "electron_density_of_states_mass_mₑ": 1.4, "effective_density_of_conduction_states_at_300_K_per_cm3": 4.3e+19, "conduction_bottom_at": "near k = (0, 0, 0.56)", "distance_to_the_next_conduction_band_eV": 0.04, "hole_mass_mₑ": 0.91, "hole_masses_by_direction_mₑ": {"along c": 0.44, "along b": 1.6, "along a": 2.7}, "hole_density_of_states_mass_mₑ": 1.1, "effective_density_of_valence_states_at_300_K_per_cm3": 3e+19, "valence_top_at": "zone-boundary point k = (0, 1, 0)", "distance_to_the_next_valence_band_eV": 0.77}, "structure": {"cell": {"a": 7.221, "b": 13.758, "c": 6.374}, "sites": [["Rb", "8j", 0.1618, 0.3549, 0], ["Si", "4a", 0, 0, 0.25], ["As", "8j", 0.162, 0.0966, 0]], "relaxed_in": "r²SCAN+rVV10", "starting_structure": "a calculated one from the Materials Project"}, "ground_state": {"method": "r²SCAN+rVV10", "program": "dft", "energy_above_hull_meV_per_atom": 0, "magnetic_order": "none"}, "run_times": {"this_property": ["r²SCAN+rVV10 single point with band energies, 2 runs (10 atoms, 32 k-points): 6 s (bands at 1 k-point) and 10 s (bands at 40 k-points) on 4 vCPUs (AMD EPYC).", "r²SCAN+rVV10 single point with band energies, 5 runs (10 atoms, 32 k-points): from 13 s (bands at 320 k-points) to 15 s (bands at 267 k-points) on 16 vCPUs (AMD EPYC), summing to 72 s.", "BoltzTraP2, band interpolation and Boltzmann transport (10 atoms, 3 bands, 753 irreducible k-points): 15 s on 4 vCPUs (Intel Xeon).", "Together these used 21 vCPU-minutes."]}}